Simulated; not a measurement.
{"reaction": "TiCp(OMe)3 → TiCpH(OMe)2 + HCHO", "what": "β-Hydride elimination from OMe in (cyclopentadienyl)trimethoxotitanium, in the gas", "ligands": {"Cp": "cyclopentadienyl", "OMe": "methoxo"}, "about": "Each species is calculated as one uncharged molecule in vacuum, in its lowest form found, whatever its form in a real solid, liquid or vapour. Molecules are chosen to fill series, and some have never been made.", "series": ["β-Hydride elimination from X in TiCpX3, in the gas", "β-Hydride elimination from OMe in Ti(OMe)3Z, in the gas"], "method": {"program": "The DFT code, in Gaussian basis sets, with all electrons and scalar relativity (X2C).", "structures": "Shapes, conformers and spins were searched with the learned potential OrbMol-v2. The lowest few of each spin were then relaxed in PBE0-D3(BJ), which also gave the harmonic vibrations. That used x2c-TZVPPall on C and H, and the energies' basis on other atoms.", "energies": "Single points on those structures, each with a search for lower electronic states, in x2c-TZVPPall (quadruple zeta from K on) with added diffuse functions, and with no counterpoise correction. Open shells are unrestricted, and so is a singlet where that lowers it. Each species has the spin that is lowest in ωB97M-V, which is the main method. ωB97M(2) is a double hybrid.", "CCSD(T)": "On restricted Hartree–Fock orbitals, in x2c-TZVPPall, plus MP2's change on going to x2c-QZVPPall with added diffuse functions. Hf to Hg instead have cc-pwCVTZ-PP and cc-pwCVQZ-PP, with core potentials. The valence is correlated, with any shells just under it, and the rest is frozen. It isn't extrapolated to a complete basis.", "thermal_terms": "An ideal gas at 1 bar, of rigid rotors with PBE0-D3(BJ)'s unscaled harmonic vibrations. The entropy of modes under about 100 cm⁻¹ is damped by Grimme's formula. Only one conformer counts, so entropies and free energies of floppy molecules are rough. All the methods share these terms, and the spin–orbit shift.", "charges_and_bond_orders": "Intrinsic charges and spin populations come from the DFT code's own form of intrinsic atomic orbitals, and bond orders are Wiberg–Mayer indices in similar orbitals.", "spin_orbit_coupling": "Only degenerate radicals' first-order lowering is counted, from their PBE0 orbitals, or for a free atom from the DFT code's built-in PBE atom."}, "check_against_measurements": "This kind of step is unchecked, as the check had no such case. On 16 measured enthalpies of reductive elimination (of H2, CH4, SiH4 or a halogen, mostly from groups 13 and 14), ωB97M-V is off by a mean of 11 kJ/mol (3.7%), and passes the marks that were set beforehand.", "check_of_the_search": "Of 139 random reactions that were searched again, with 2.5 times the effort and other random starts, 0 of 263 species and 2 of 32 saddles came out over 4 kJ/mol lower. The largest fall in a barrier was 41 kJ/mol (13%). The reaction enthalpies moved by a mean of 0.1 kJ/mol (0.04%). That leaves out 1 whose repeat hadn't ended.", "products_less_reactants": {"enthalpy_at_298_K_kJ_per_mol": {"ωB97M-V": 201.7, "PBE0-D3(BJ)": 217.2, "r²SCAN-D4": 226.0, "ωB97M(2)": 206.9, "CCSD(T)": 205.1}, "agreement": "The 5 values agree on its sign. They span 24 kJ/mol, or 12% of ωB97M-V's.", "its_parts_kJ_per_mol": {"ωB97M-V electronic energy": 220.9, "spin–orbit shift": 0.0, "PBE0-D3(BJ) zero-point energy": -20.4, "heating to 298 K": 1.1}, "PBE0-D3(BJ)_entropy_at_298_K_J_per_mol_K": 147, "ωB97M-V_Gibbs_energy_at_1_bar_kJ_per_mol": {"298 K": 158, "500 K": 126, "700 K": 95}, "D3(BJ)_dispersion's_part_of_PBE0's_value_kJ_per_mol": 11.2}, "barrier": {"path": "One step, in the reactant's spin, in which a hydrogen moves from the ligand's β carbon to the centre, through a four-membered ring. No other mechanism was searched, and one may be faster.", "search": "It's the lowest found in 40 tries with the learned potential OrbMol-v2, refined in PBE0-D3(BJ). It was followed downhill to both sides in PBE0-D3(BJ) too.", "check_against_measurements": "This reaction counts as unchecked, as the check had too few cases like it. A check on 9 measured activation energies (of β-hydride elimination from alkyls of B, Al and Ga, and of the decay of SiH4, Si2H6 and GeH4) missed its marks, as only 5 gave a saddle in PBE0. With ωB97M-V added for such saddles, 9 of the same cases give one, and ωB97M-V is off by a mean of 10 kJ/mol (6.3%), and most on Si2H6, whose saddle lies under its products. Its changes between like molecules are 83% off, and too few are clear for a verdict.", "from_the_separate_reactants_to_the_saddle_without_tunnelling": {"enthalpy_at_298_K_kJ_per_mol": {"ωB97M-V": 225.0, "PBE0-D3(BJ)": 220.4, "r²SCAN-D4": 215.9, "ωB97M(2)": 223.8, "CCSD(T)": 224.5}, "agreement": "The 5 values agree on its sign. They span 9 kJ/mol, or 4% of ωB97M-V's.", "its_parts_kJ_per_mol": {"ωB97M-V electronic energy": 240.0, "spin–orbit shift": 0.0, "PBE0-D3(BJ) zero-point energy": -12.3, "heating to 298 K": -2.8}, "PBE0-D3(BJ)_entropy_at_298_K_J_per_mol_K": -22, "ωB97M-V_Gibbs_energy_at_1_bar_kJ_per_mol": {"298 K": 232, "500 K": 234, "700 K": 236}, "D3(BJ)_dispersion's_part_of_PBE0's_value_kJ_per_mol": -3.3}, "saddle_in_PBE0-D3(BJ)": {"imaginary_wavenumber_cm⁻¹": 224, "breaking": [{"bond": "C–H", "length_Å": 1.582, "order": 0.34}, {"bond": "Ti–O", "length_Å": 2.883, "order": 0.14}], "forming": [{"bond": "Ti–H", "length_Å": 1.76, "order": 0.46}], "moving_hydrogen's_intrinsic_charge_e": -0.17, "centre's_intrinsic_charge_e": 1.33, "atoms_Å": "Ti 0.000 0.000 0.000; C -1.680 -0.926 1.358; C -1.872 -1.475 0.080; C -2.178 -0.420 -0.807; C -2.213 0.780 -0.065; C -1.889 0.473 1.269; H -1.381 -1.464 2.244; H -1.738 -2.511 -0.191; H -2.360 -0.508 -1.866; H -2.370 1.763 -0.478; H -1.792 1.180 2.079; C 0.251 1.002 -2.570; O -0.484 1.892 -2.120; H 1.349 1.063 -2.462; H -0.068 0.378 -3.426; H 0.181 -0.330 -1.720; C 0.740 2.862 0.655; O 0.850 1.481 0.512; H 0.095 3.111 1.505; H 0.320 3.301 -0.254; H 1.729 3.290 0.842; C 1.310 -2.625 0.870; O 1.102 -1.302 0.515; H 1.694 -3.192 0.015; H 2.042 -2.686 1.680; H 0.381 -3.101 1.206"}}, "rates": {"method": "Transition-state theory for this one path, with no tunnelling or recrossing. It's capped where the step or its reverse would outrun the collisions of hard spheres 5 Å across. It's the forward rate alone, in the high-pressure limit, so a small molecule at a reactor's pressure can be far slower, and a surface far faster. The rates aren't checked against measurements, and an error of 10 kJ/mol changes one 8-fold at 300 °C. The methods share their entropies, whose error can be tenfold too, and isn't in the spread.", "200 °C": {"log10_of_the_rate_per_s": {"ωB97M-V": -12.8, "PBE0-D3(BJ)": -12.3, "r²SCAN-D4": -11.8, "ωB97M(2)": -12.7, "CCSD(T)": -12.8}, "spread_across_methods_in_powers_of_ten": 1.0, "in_ωB97M-V": {"set_by": "the saddle", "ΔH_kJ_per_mol": 224, "log10_of_the_prefactor_of_exp(−ΔH/RT)_per_s": 11.9}}, "300 °C": {"log10_of_the_rate_per_s": {"ωB97M-V": -8.3, "PBE0-D3(BJ)": -7.9, "r²SCAN-D4": -7.5, "ωB97M(2)": -8.2, "CCSD(T)": -8.3}, "spread_across_methods_in_powers_of_ten": 0.8, "in_ωB97M-V": {"set_by": "the saddle", "ΔH_kJ_per_mol": 224, "log10_of_the_prefactor_of_exp(−ΔH/RT)_per_s": 12.1}}, "400 °C": {"log10_of_the_rate_per_s": {"ωB97M-V": -5.2, "PBE0-D3(BJ)": -4.8, "r²SCAN-D4": -4.5, "ωB97M(2)": -5.1, "CCSD(T)": -5.1}, "spread_across_methods_in_powers_of_ten": 0.7, "in_ωB97M-V": {"set_by": "the saddle", "ΔH_kJ_per_mol": 224, "log10_of_the_prefactor_of_exp(−ΔH/RT)_per_s": 12.2}}}, "species": [{"species": "TiCp(OMe)3", "name": "(cyclopentadienyl)trimethoxotitanium", "formula": "C8H14O3Ti", "spin": "singlet", "starts_relaxed": {"by the learned potential": 32, "by DFT, until clearly higher": 3}, "in_PBE0-D3(BJ)": {"bonds_to_the_centre": [{"ligand": "Cp", "count": 1, "binds": "by 5 of its 5 possible donor atoms", "distances_Å": {"Ti–C": [2.373, 2.377, 2.378, 2.394, 2.395]}, "sum_of_those_bonds'_orders": 1.08, "ligand's_intrinsic_charge_e": -0.35}, {"ligand": "OMe", "count": 2, "distances_Å": {"Ti–O": 1.797}, "bond_order": 0.99, "relaxed_force_constant_N_per_m": 343, "ligand's_intrinsic_charge_e": -0.34}, {"ligand": "OMe", "count": 1, "distances_Å": {"Ti–O": 1.812}, "bond_order": 0.95, "relaxed_force_constant_N_per_m": 296, "ligand's_intrinsic_charge_e": -0.37}], "angles_degrees": {"Cp–Ti–O": [114, 115], "O–Ti–O": [103, 104, 106]}, "centre's_charge_e": {"intrinsic": 1.43, "Bader": 2.19}, "dipole_moment_D": 1.84, "highest_filled_level_eV": -6.84, "orbital_gap_eV": 6.23, "zero_point_energy_kJ_per_mol": 551.2, "entropy_at_298_K_J_per_mol_K": 526, "strongest_harmonic_infrared_bands_[cm⁻¹,km/mol]": [[828, 175], [1164, 228], [1189, 263], [1200, 642], [2984, 276]], "atoms_Å": "Ti 0.000 0.000 0.000; C -1.685 -0.288 1.652; C -1.813 -1.350 0.737; C -2.171 -0.810 -0.513; C -2.291 0.590 -0.363; C -1.992 0.911 0.969; H -1.383 -0.371 2.685; H -1.613 -2.390 0.940; H -2.302 -1.366 -1.429; H -2.526 1.293 -1.147; H -1.959 1.905 1.388; C -0.161 0.617 -3.009; O 0.304 0.386 -1.728; H 0.024 1.656 -3.305; H -1.239 0.426 -3.092; H 0.353 -0.037 -3.722; C 0.858 2.223 1.946; O 0.867 1.266 0.948; H 0.134 1.983 2.735; H 0.606 3.210 1.541; H 1.848 2.292 2.409; C 1.429 -2.254 1.358; O 1.006 -1.479 0.290; H 2.120 -3.027 1.005; H 1.951 -1.648 2.109; H 0.588 -2.756 1.855"}}, {"species": "TiCpH(OMe)2", "name": "(cyclopentadienyl)hydridodimethoxotitanium", "formula": "C7H12O2Ti", "spin": "singlet", "starts_relaxed": {"by the learned potential": 32, "by DFT, until clearly higher": 2}, "in_PBE0-D3(BJ)": {"bonds_to_the_centre": [{"ligand": "Cp", "count": 1, "binds": "by 5 of its 5 possible donor atoms", "distances_Å": {"Ti–C": [2.35, 2.35, 2.365, 2.365, 2.367]}, "sum_of_those_bonds'_orders": 1.13, "ligand's_intrinsic_charge_e": -0.33}, {"ligand": "H", "count": 1, "distances_Å": {"Ti–H": 1.69}, "bond_order": 0.82, "relaxed_force_constant_N_per_m": 171, "ligand's_intrinsic_charge_e": -0.27}, {"ligand": "OMe", "count": 2, "distances_Å": {"Ti–O": 1.784}, "bond_order": 1.04, "relaxed_force_constant_N_per_m": 367, "ligand's_intrinsic_charge_e": -0.33}], "angles_degrees": {"Cp–Ti–H": [103], "Cp–Ti–O": [119], "H–Ti–O": [101], "O–Ti–O": [109]}, "centre's_charge_e": {"intrinsic": 1.25, "Bader": 2.03}, "dipole_moment_D": 2.06, "highest_filled_level_eV": -7.2, "orbital_gap_eV": 6.29, "zero_point_energy_kJ_per_mol": 460.7, "entropy_at_298_K_J_per_mol_K": 454, "strongest_harmonic_infrared_bands_[cm⁻¹,km/mol]": [[834, 183], [1204, 708], [1228, 161], [1734, 228], [2998, 201]], "atoms_Å": "Ti 0.000 0.000 0.000; C -0.507 2.103 0.919; C -1.735 1.459 0.676; C -1.803 0.316 1.501; C -0.618 0.267 2.267; C 0.184 1.365 1.904; H -0.142 2.987 0.418; H -2.473 1.755 -0.054; H -2.616 -0.389 1.544; H -0.352 -0.509 2.969; H 1.169 1.587 2.287; H -1.079 -1.283 -0.206; C 2.472 -1.361 1.241; O 1.511 -0.871 0.372; H 3.469 -1.025 0.937; H 2.463 -2.455 1.235; H 2.293 -1.024 2.270; C -0.252 1.555 -2.651; O 0.090 0.651 -1.658; H -0.878 2.365 -2.258; H 0.648 1.997 -3.091; H -0.808 1.049 -3.446"}}, {"species": "HCHO", "name": "formaldehyde", "formula": "CH2O", "smiles": "C=O", "spin": "singlet"}], "run_times": ["search over shapes, conformers and spins, with the learned potential OrbMol-v2, 3 runs (4 to 26 atoms): 12 to 173 s each on 4 vCPUs (AMD EPYC, Intel Xeon).", "PBE0-D3(BJ) relaxations and vibrations, in the DFT code (26 atoms): 368 s on 16 vCPUs (AMD EPYC).", "single points in four functionals, with PBE0's charges and bond orders, in the DFT code, 2 runs (26 atoms): 86 to 170 s each on 16 vCPUs (AMD EPYC).", "PBE0-D3(BJ) relaxations and vibrations, in the DFT code (22 atoms): 382 s on 8 vCPUs (AMD EPYC).", "single points in four functionals, with PBE0's charges and bond orders, in the DFT code (22 atoms): 131 s on 8 vCPUs (AMD EPYC).", "PBE0-D3(BJ) relaxations and vibrations, in the DFT code (4 atoms): 8 s on 4 vCPUs (AMD EPYC).", "single points in four functionals, with PBE0's charges and bond orders, in the DFT code (4 atoms): 11 s on 4 vCPUs (AMD EPYC).", "CCSD(T) in a triple-zeta basis, and MP2 in a quadruple-zeta one, in the DFT code, 3 runs (22 to 26 atoms): 26 to 46 s each on one H200.", "CCSD(T) in a triple-zeta basis, and MP2 in a quadruple-zeta one, in the DFT code (4 atoms): 4 s on 4 vCPUs (AMD EPYC).", "search for the saddle point, with the learned potential OrbMol-v2 (26 atoms): 818 s on 4 vCPUs (AMD EPYC).", "PBE0-D3(BJ) saddle search and vibrations, in the DFT code (26 atoms): 807 s on 16 vCPUs (AMD EPYC)."]}